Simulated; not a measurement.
{"formula": "La3ZnGaSe7", "space_group": "P6_3", "property": "point defect", "of": {"defect": "Si on Ga's site"}, "method": {"name": "DD-RSH-CAM supercell at one k-point, with the atoms held where r²SCAN+rVV10 left them after a search in PBEsol, and corrected for its size", "program": "VASP 6.6.1, with our DFT code for the band gap and the permittivities, and pydefect 0.10.1 for the correction", "known_error": "Seventeen donors' levels were 0.19 eV from measured ones on average, but the six deeper than 0.1 eV were 0.4 off and the worst 1.7."}, "notes": ["Charges from +1 to −1 were calculated, in a supercell of 48 atoms whose images lie 10.6 Å apart. There, at one mean-value k-point, away from Γ, VASP relaxed eleven defect structures with PBEsol, and then, with r²SCAN+rVV10, the best at each charge that the defect held. A relaxation stops, often at its first step in the second functional, once it is predicted to gain under 4 meV more in the first or 8 meV in the second, and that gain is counted. One that runs out of steps may have up to 50 meV left. The size correction (after Kumagai and Oba) uses a static permittivity of 15.5 to 16.6 by axis.", "VASP then ran DD-RSH-CAM on four of the defect's structures and on the perfect cell, with the atoms held. Those are the states that were stable in r²SCAN or might become so, and the hybrid hasn't tested any other charge. The valence-band top is the perfect cell's highest level, moved by r²SCAN's step from its k-point to the true top, and the gap of 2.7 eV is DD-RSH-CAM's by our DFT code. DD-RSH-CAM's share of exact exchange falls from 100% at short range to 13% at long range, which is the inverse of the crystal's electronic permittivity, and is half way between at 0.4 Å.", "Only the nearest neighbours are listed, so longer bonds may be left out.", "The remaining notes are on the crystal's structure and ground state.", "The gap in r²SCAN+rVV10 is typically 20 to 30% too narrow, by our tests."], "caution": "Some of these results are doubtful; see the notes after them.", "values": {"host_band_gap_eV": 2.69, "stable_charges": null, "transition_levels": [{"charges": "+1/-1", "above_valence_band_eV": null, "below_conduction_band_eV": null}]}, "structure": {"cell": {"a": 10.616, "c": 6.366}, "sites": [["La", "6c", 0.1458, 0.3744, 0], ["Zn", "2a", 0, 0, 0.4359], ["Ga", "2b", "1/3", "2/3", 0.5872], ["Se", "2b", "1/3", "2/3", 0.2146], ["Se", "6c", 0.0934, 0.5736, 0.7328], ["Se", "6c", 0.1007, 0.2547, 0.4677]], "relaxed_in": "r²SCAN+rVV10", "starting_structure": "a guess, made by putting other elements into another crystal's structure, and relaxing or resizing it with learned potentials"}, "ground_state": {"method": "r²SCAN+rVV10", "program": "our DFT code", "energy_above_hull_meV_per_atom": 0, "magnetic_order": "none"}, "notes_on_the_results": {"notes": ["The study in r²SCAN has these doubts. At a charge of −1, but for the move of the conduction-band bottom to HSE06's, electrons are bound hardly more deeply than in the perfect crystal, if at all, and may lie on the host. So that charge isn't counted. Whether a charge more negative than +1 is stable isn't known, since that turns on an energy that this method can't give. The hybrid ran only on its structures, so a level beside a charge of −1 isn't settled here either.", "As the Fermi level rises through the gap, the defect's charge seems to go from +1 to −1. (+1/−1) isn't settled, and came out 2.60 eV above the valence-band top and 0.09 eV below the conduction-band bottom. It takes more than one electron at once, but there the charge 0 lies 0.06 eV higher by a hydrogen-like estimate, so near that a negative U isn't shown.", "Counting from the valence-band top, the study from r²SCAN+rVV10's energies, in HSE06's gap of 2.5 eV, has (+1/−1) at 2.29 eV. That puts (+1/−1) 0.17 eV below HSE06's conduction-band bottom. Not all of that study's levels are settled.", "At a charge of +1, it has 4 Se at 2.28 Å, where Ga had 4 Se at 2.37 to 2.41 Å. At a charge of −1, it has 4 Se at 2.40 to 2.48 Å, where Ga had 4 Se at 2.37 to 2.41 Å.", "Much of the conduction-band bottom lies on La, whose 4f levels r²SCAN+rVV10 misplaces, so the defect's levels are less sure than usual.", "These further numbers aren't settled. Another state at a charge of 0 isn't counted, since a carrier has a wide orbital, which in so small a cell gains too much by exchange with itself. If it is counted, then by DD-RSH-CAM's own states, at +1, 0 and −1, (+1/0) lies 0.12 eV below the conduction-band bottom, and (0/−1) lies 0.06 eV below the conduction-band bottom. The energy of so spread an electron depends on the cell. At its one k-point, the perfect crystal's lowest empty level lies 0.33 eV above the conduction-band bottom, and the electron gains up to 0.23 eV by exchange with itself."]}, "run_times": {"this_property": ["Our DFT code, r²SCAN DFPT permittivity and Born charges with their ground state (24 atoms, 45 k-points, further k-points of its own for the field's response): 2.9 min on 16 vCPUs (Intel Xeon).", "Our DFT code, RPA@r²SCAN dielectric matrix at one q-point with its ground state (24 atoms, 2 k-points, 2,592 empty bands, 100 eV screening cutoff): 2.5 min on 16 vCPUs (Intel Xeon).", "Our DFT code, DD-RSH-CAM single point (24 atoms, 36 k-points): 7.3 min on 32 vCPUs (Intel Xeon).", "Our DFT code, DD-RSH-CAM's screened stand-in single point with band energies (24 atoms, 36 k-points, bands at 3 k-points): 7.6 min on 32 vCPUs (Intel Xeon).", "Our DFT code, r²SCAN single point (24 atoms, 36 k-points): 31 s on 4 vCPUs (AMD EPYC).", "Our DFT code, r²SCAN single point (24 atoms, 96 k-points): 16 s on 16 vCPUs (AMD EPYC).", "Our DFT code, r²SCAN single point with band energies, 2 runs (24 atoms, 36 k-points): 29 s (bands at 37 k-points) and 53 s (bands at 55 k-points) on 16 vCPUs (AMD EPYC).", "Our DFT code, r²SCAN single point with band energies, 2 runs (24 atoms): 40 s (36 k-points, bands at 6 k-points) and 63 s (45 k-points, bands at 4 k-points) on 4 vCPUs.", "Our DFT code, HSE06 single point with band energies (24 atoms, 36 k-points, bands at 3 k-points): 8.3 min on 32 vCPUs (Intel Xeon).", "Our DFT code, r²SCAN DFPT Γ-point phonons, permittivity and Born charges with their ground state (24 atoms, 45 k-points, further k-points of its own for the field's response): 7.8 min on 16 vCPUs (Intel Xeon).", "pydefect, finite-size charge corrections, 18 runs: 2 to 3 s each on 4 vCPUs (AMD EPYC), summing to 44 s.", "Its runs, timed or not, include those on the perfect crystal, and the semilocal search for the defect's structures."]}}